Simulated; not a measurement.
{"material": "amorphous SiO₂/largely crystalline HfO₂ with an oxide layer of 50% V and 50% Y", "family": "dipole layers between amorphous silica and largely crystalline hafnia", "design": {"dopant": "V", "codopant": "Y", "share": 50}, "added_cations_1e14_per_cm2": {"V": 3.63, "Y": 3.63}, "method": "Learned potentials made this structure. NEP89 quenched the two films, and PET-MAD relaxed them, and then, with every mass set to 25 u, melted the middle of the stack at 5000 K, held it at 3200 K for 4.5 ps, cooled it to 1400 K in 9 ps and then to 100 K, and relaxed it. r²SCAN at 500 eV (PAW, Γ point, dipole correction) then relaxed it for up to 12 steps, towards 0.12 eV/Å. Atoms tagged 0 stayed where the potentials put them, and those tagged 2 moved as one body. The undoped stacks' and crystalline oxides' values were calculated beforehand in the DFT code, with the same PAW files. A threshold shift is the vacuum step of a blank, which is the same stack with a layer of HfO₂, less this stack's.", "check_against_measurements": "This method missed its check: for six elements, differences between mean shifts were 0.32 V off, where 0.25 was allowed and predicting no change gives 0.44. That supports a large change's direction, and not its size. The other quantities are unchecked. No measured shift was compared for V. Measured with Y alone, in other stacks: −0.14 V for 0.1 nm of its oxide, and −0.22 V for 0.7 nm (Zheng et al., IEEE Transactions on Electron Devices, 2022).", "limits": "There is no silicon channel, gate metal or fixed charge, and the layer was put at the interface by hand. The potentials have no explicit long-range electrostatics. PET-MAD's energies favour large dipoles more than r²SCAN's do, so it probably exaggerates differences between layers. The slab's free faces can set its gap. The melt's height is fixed by an assumed volume for each oxide, which the added thickness mostly repeats.", "note": "This is one small glass. Its step scatters from glass to glass by 0.6 to 1.2 V, depending on the layer, so only the mean of many is a prediction. A state's shares are as the DFT code divides it among the atoms, and another division would give other shares.", "zero_of_the_shifts": "The blank only adds HfO₂ to HfO₂, which should shift nothing, yet its vacuum step lies 0.26 ± 0.05 V from that of the stack with no layer, for an unknown cause. So the zero of these shifts is unsure by about that much, and those from the blank were mostly more negative than the measured ones. This layer's mean shift is negative from the blank and positive from the stack with no layer, so the calculation doesn't show which way it moves a threshold.", "threshold_shift_of_all_cells_V": {"mean": -0.261, "standard_error": 0.068, "cells": 127, "mean_from_the_stack_with_no_layer": 0.007}, "r2SCAN": {"vacuum_step_hafnia_less_silica_eV": -1.39, "slab_gap_eV": 2.396, "highest_filled_state_shares": {"Si": 0.01, "O": 0.94, "Hf": 0.02, "Y": 0.01, "V": 0.01}, "lowest_empty_state_shares": {"Si": 0.0, "O": 0.25, "Hf": 0.03, "Y": 0.0, "V": 0.72}, "threshold_shift_V": -0.752, "largest_force_left_eV_per_angstrom": 0.111, "dopants": {"V": {"effective_coordination_number": 3.72, "oxygen_bond_angstrom": 1.727, "share_of_its_oxygens_on_Si": 0.12, "share_of_its_oxygens_on_Hf": 0.82}, "Y": {"effective_coordination_number": 4.67, "oxygen_bond_angstrom": 2.227, "share_of_its_oxygens_on_Si": 0.65, "share_of_its_oxygens_on_Hf": 0.47}}, "Si_O_Si_bridges": 41, "oxygens_on_one_Si": 14, "O_O_bonds": 0}, "structure_from_the_learned_potentials": {"cell_angstrom": [10.5, 10.5, 30.0], "elements": "Si Si O O O Si O Si Si O O Si O O Si O O O O O O Si O O Si Si Si Si O O O Si O O O O Si O Si O O O O O Si O O O Si O O Si O Si O O Si O O O Si O Si O O O O O Si O Si O Hf O Hf O O O O O O O O O Hf Hf Hf Hf O O O O O O O Hf Hf Hf O O O O O Hf Hf O O O O Hf O Hf O O O Hf O Hf Hf O Hf O O Hf O O O O Hf Hf Hf O Hf O O O O O Hf O Hf O O O O O O Y O O Y V V O O Y O V O V Y O O O O O O O", "tags": "110100111011100001001011010000100110001000000011011111000101111100111011111111111121212121222112112221222221222212122122121212212121112121111222111111111111111111111111", "positions_angstrom": [[9.91, 6.324, 11.792], [5.706, 7.516, 9.717], [6.332, 1.3, 5.404], [4.971, 3.674, 12.58], [5.314, 8.679, 8.612], [4.929, 1.329, 6.258], [5.722, 0.933, 12.312], [7.547, 3.289, 10.595], [1.366, 7.511, 13.751], [9.841, 3.925, 7.131], [6.004, 2.658, 10.391], [4.466, 9.636, 16.559], [10.142, 5.032, 10.833], [1.359, 10.039, 5.651], [8.41, 9.022, 7.598], [3.289, 8.158, 5.831], [5.456, 6.79, 6.627], [7.321, 4.383, 11.782], [3.045, 9.826, 7.844], [9.927, 9.384, 7.169], [4.444, 6.583, 10.232], [8.284, 3.799, 7.593], [3.554, 1.57, 11.811], [0.795, 7.039, 12.27], [10.483, 0.13, 6.296], [8.906, 0.886, 12.279], [7.74, 1.018, 6.178], [6.879, 6.454, 7.322], [4.402, 2.863, 6.338], [0.426, 1.409, 7.166], [1.408, 3.317, 11.679], [3.821, 6.833, 6.61], [3.861, 0.31, 5.568], [6.176, 5.775, 13.854], [9.033, 5.992, 13.151], [8.003, 7.577, 6.993], [0.567, 2.962, 7.557], [3.082, 6.84, 8.088], [0.91, 4.075, 10.389], [7.867, 2.301, 7.165], [8.279, 9.181, 9.19], [9.19, 0.723, 5.425], [6.716, 6.516, 8.941], [3.444, 5.372, 5.984], [4.472, 10.071, 8.617], [1.948, 3.514, 6.983], [0.322, 6.79, 14.805], [4.357, 10.441, 10.153], [2.856, 9.693, 6.213], [9.985, 8.743, 16.506], [8.485, 2.11, 11.271], [3.366, 5.768, 9.265], [6.553, 8.213, 10.94], [9.227, 6.968, 14.454], [8.104, 3.951, 9.185], [0.556, 2.949, 9.175], [3.469, 4.04, 6.933], [10.446, 0.894, 12.872], [7.447, 10.14, 6.96], [8.434, 7.769, 18.586], [5.039, 2.361, 11.671], [4.11, 9.229, 12.511], [6.392, 4.36, 13.143], [9.071, 7.409, 10.934], [3.98, 4.497, 8.438], [5.157, 0.792, 7.791], [2.044, 5.202, 9.956], [8.192, 0.688, 13.742], [4.358, 0.049, 11.751], [7.414, 4.981, 6.897], [8.144, 8.687, 10.709], [8.577, 9.983, 11.534], [7.633, 6.499, 20.182], [8.462, 0.176, 18.777], [6.262, 0.579, 18.127], [0.599, 10.154, 19.368], [9.438, 2.725, 20.926], [7.454, 2.468, 18.734], [8.825, 8.477, 14.058], [6.158, 0.292, 20.15], [8.437, 6.618, 15.836], [3.71, 7.399, 18.611], [2.453, 9.55, 24.587], [9.284, 5.517, 20.494], [2.451, 2.866, 23.062], [0.77, 3.044, 20.148], [5.95, 8.115, 23.067], [9.99, 10.026, 14.59], [4.201, 6.711, 22.581], [6.022, 2.69, 20.951], [9.453, 9.546, 24.592], [7.701, 9.233, 22.775], [2.45, 1.49, 24.534], [1.406, 4.856, 19.968], [6.0, 5.3, 20.698], [4.203, 0.2, 24.159], [0.72, 4.128, 16.658], [5.928, 3.885, 19.19], [2.452, 6.74, 24.537], [0.702, 9.233, 22.772], [0.704, 6.712, 22.581], [2.436, 7.633, 20.816], [0.701, 3.983, 22.769], [5.951, 2.866, 23.062], [7.702, 0.199, 24.16], [2.449, 4.298, 24.588], [7.7, 6.713, 22.581], [9.25, 0.035, 21.113], [4.2, 1.462, 22.578], [7.702, 5.45, 24.161], [0.704, 1.461, 22.576], [9.452, 2.866, 23.061], [2.948, 9.373, 17.023], [5.953, 4.294, 24.591], [3.322, 10.188, 19.919], [4.201, 5.45, 24.163], [7.703, 1.462, 22.577], [7.82, 1.47, 20.529], [0.702, 5.449, 24.16], [9.452, 6.736, 24.535], [9.103, 1.831, 17.217], [4.202, 3.984, 22.774], [2.566, 2.459, 20.849], [9.452, 8.116, 23.066], [3.815, 2.399, 14.871], [4.205, 9.236, 22.77], [9.452, 1.486, 24.53], [7.384, 1.015, 16.461], [2.453, 8.116, 23.065], [2.292, 8.913, 18.884], [0.702, 0.2, 24.158], [5.262, 3.748, 16.883], [4.39, 6.634, 20.48], [0.222, 2.716, 18.276], [5.951, 9.544, 24.596], [5.552, 9.29, 17.714], [9.452, 4.296, 24.589], [4.777, 2.05, 18.71], [4.252, 1.263, 20.506], [2.4, 5.536, 16.842], [0.5, 6.52, 20.462], [5.953, 1.484, 24.529], [7.702, 3.984, 22.772], [5.949, 6.735, 24.537], [4.964, 6.413, 16.315], [6.853, 3.333, 14.33], [2.847, 7.002, 13.984], [1.697, 2.291, 13.41], [9.054, 3.61, 16.411], [4.751, 0.818, 16.564], [4.802, 7.565, 13.856], [9.567, 9.601, 19.794], [4.015, 2.549, 16.539], [5.928, 7.812, 20.806], [7.127, 5.328, 18.428], [7.131, 4.891, 16.119], [2.53, 2.93, 17.136], [3.848, 6.002, 17.49], [4.205, 5.035, 18.984], [9.642, 7.373, 17.406], [6.269, 1.153, 14.604], [1.149, 9.122, 13.993], [10.283, 0.927, 15.957], [0.59, 7.676, 18.764], [9.448, 8.063, 20.862], [5.053, 9.331, 15.096], [10.277, 5.777, 17.394], [0.992, 3.647, 14.848]]}, "structure_after_r2SCAN": {"cell_angstrom": [10.5, 10.5, 30.0], "elements": "Si Si O O O Si O Si Si O O Si O O Si O O O O O O Si O O Si Si Si Si O O O Si O O O O Si O Si O O O O O Si O O O Si O O Si O Si O O Si O O O Si O Si O O O O O Si O Si O Hf O Hf O O O O O O O O O Hf Hf Hf Hf O O O O O O O Hf Hf Hf O O O O O Hf Hf O O O O Hf O Hf O O O Hf O Hf Hf O Hf O O Hf O O O O Hf Hf Hf O Hf O O O O O Hf O Hf O O O O O O Y O O Y V V O O Y O V O V Y O O O O O O O", "tags": "110100111011100001001011010000100110001000000011011111000101111100111011111111111121212121222112112221222221222212122122121212212121112121111222111111111111111111111111", "positions_angstrom": [[9.921, 6.342, 11.76], [5.706, 7.515, 9.714], [6.332, 1.3, 5.404], [4.933, 3.754, 12.516], [5.314, 8.679, 8.612], [4.929, 1.329, 6.258], [5.656, 1.0, 12.272], [7.501, 3.319, 10.563], [1.385, 7.579, 13.692], [9.841, 3.925, 7.131], [5.959, 2.703, 10.348], [4.51, 9.738, 16.406], [10.136, 5.064, 10.785], [1.359, 10.039, 5.651], [8.41, 9.022, 7.598], [3.289, 8.158, 5.831], [5.456, 6.79, 6.627], [7.286, 4.456, 11.702], [3.045, 9.826, 7.844], [9.927, 9.384, 7.169], [4.445, 6.582, 10.23], [8.284, 3.799, 7.593], [3.502, 1.644, 11.745], [0.809, 7.049, 12.234], [10.483, 0.13, 6.296], [8.887, 0.929, 12.222], [7.74, 1.018, 6.178], [6.879, 6.454, 7.322], [4.402, 2.863, 6.338], [0.426, 1.409, 7.166], [1.379, 3.356, 11.675], [3.821, 6.833, 6.61], [3.861, 0.31, 5.568], [6.182, 5.857, 13.759], [9.064, 5.993, 13.129], [8.003, 7.577, 6.993], [0.567, 2.962, 7.557], [3.082, 6.84, 8.088], [0.897, 4.092, 10.369], [7.867, 2.301, 7.165], [8.279, 9.181, 9.19], [9.19, 0.723, 5.425], [6.716, 6.516, 8.941], [3.444, 5.372, 5.984], [4.472, 10.071, 8.617], [1.948, 3.514, 6.983], [0.331, 6.881, 14.766], [4.338, 10.48, 10.132], [2.856, 9.693, 6.213], [9.942, 8.902, 16.358], [8.436, 2.153, 11.239], [3.366, 5.769, 9.262], [6.541, 8.215, 10.945], [9.248, 7.048, 14.366], [8.104, 3.951, 9.185], [0.556, 2.949, 9.175], [3.469, 4.04, 6.933], [10.432, 0.94, 12.776], [7.447, 10.14, 6.96], [8.43, 7.916, 18.444], [4.982, 2.428, 11.622], [4.012, 9.304, 12.474], [6.364, 4.435, 13.055], [9.067, 7.439, 10.94], [3.98, 4.497, 8.438], [5.157, 0.792, 7.791], [2.042, 5.205, 9.944], [8.182, 0.74, 13.684], [4.29, 0.119, 11.718], [7.414, 4.981, 6.897], [8.129, 8.704, 10.709], [8.532, 10.028, 11.497], [7.679, 6.621, 20.036], [8.514, 0.292, 18.611], [6.314, 0.653, 17.976], [0.654, 10.371, 19.207], [9.474, 2.861, 20.744], [7.513, 2.596, 18.559], [8.85, 8.531, 13.898], [6.189, 0.433, 19.995], [8.44, 6.761, 15.752], [3.736, 7.553, 18.455], [2.495, 9.687, 24.399], [9.338, 5.668, 20.361], [2.493, 3.003, 22.874], [0.808, 3.202, 19.991], [5.992, 8.252, 22.879], [9.991, 10.085, 14.497], [4.243, 6.849, 22.393], [6.066, 2.832, 20.764], [9.494, 9.683, 24.404], [7.742, 9.371, 22.587], [2.492, 1.627, 24.346], [1.446, 5.016, 19.77], [6.035, 5.435, 20.527], [4.245, 0.338, 23.971], [0.771, 4.315, 16.572], [5.991, 4.024, 19.007], [2.493, 6.878, 24.349], [0.743, 9.37, 22.584], [0.746, 6.85, 22.392], [2.467, 7.805, 20.631], [0.743, 4.121, 22.581], [5.993, 3.004, 22.874], [7.744, 0.336, 23.972], [2.491, 4.436, 24.4], [7.741, 6.851, 22.393], [9.291, 0.162, 20.948], [4.242, 1.6, 22.39], [7.744, 5.587, 23.972], [0.746, 1.599, 22.388], [9.493, 3.003, 22.873], [2.983, 9.47, 16.838], [5.994, 4.432, 24.403], [3.367, 10.375, 19.688], [4.243, 5.587, 23.974], [7.744, 1.599, 22.389], [7.872, 1.603, 20.348], [0.744, 5.586, 23.971], [9.494, 6.874, 24.346], [9.154, 1.983, 17.038], [4.244, 4.121, 22.586], [2.612, 2.626, 20.671], [9.493, 8.253, 22.878], [3.835, 2.483, 14.832], [4.246, 9.373, 22.582], [9.493, 1.623, 24.342], [7.425, 1.129, 16.336], [2.494, 8.254, 22.876], [2.314, 9.077, 18.71], [0.744, 0.338, 23.97], [5.339, 3.874, 16.733], [4.438, 6.776, 20.303], [0.26, 2.866, 18.123], [5.993, 9.681, 24.408], [5.606, 9.37, 17.545], [9.494, 4.434, 24.401], [4.822, 2.2, 18.519], [4.292, 1.424, 20.326], [2.379, 5.764, 16.706], [0.543, 6.679, 20.271], [5.994, 1.621, 24.341], [7.744, 4.121, 22.584], [5.99, 6.872, 24.349], [4.974, 6.564, 16.164], [6.852, 3.409, 14.222], [2.862, 7.064, 13.941], [1.658, 2.332, 13.399], [9.105, 3.76, 16.249], [4.775, 0.911, 16.462], [4.805, 7.649, 13.754], [9.641, 9.746, 19.62], [4.066, 2.682, 16.49], [5.964, 7.95, 20.62], [7.205, 5.448, 18.276], [7.19, 4.985, 15.965], [2.6, 3.157, 17.081], [3.857, 6.168, 17.335], [4.257, 5.186, 18.786], [9.615, 7.515, 17.266], [6.255, 1.231, 14.518], [1.154, 9.189, 13.894], [10.341, 1.068, 15.788], [0.576, 7.905, 18.61], [9.487, 8.212, 20.692], [5.112, 9.461, 14.945], [10.252, 5.924, 17.357], [1.059, 3.764, 14.794]]}, "run_times": ["melt and quench of 2 cells with the learned potential PET-MAD, 64 runs (168 atoms): 2,280 to 5,525 s each on 4 vCPUs (AMD EPYC, Intel Xeon).", "r²SCAN relaxation, 128 runs (168 atoms): 89 to 735 s each on 16 vCPUs (AMD EPYC, Intel Xeon).", "HSE06 single point, 4 runs (168 atoms): 454 to 712 s each on 16 vCPUs (AMD EPYC)."]}